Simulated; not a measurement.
{"material": "amorphous Sc₁O₁.₂₉N₀.₁₄ on GaN", "family": "amorphous insulators on GaN and silicon carbide", "design": {"channel": "GaN", "host": "Sc", "guest": null, "share": 0.1, "nitrogen": 0.1}, "what": "one cell of amorphous Sc₁O₁.₂₉N₀.₁₄", "formula": "Sc44N6O57", "method": "Quenched from the melt with the learned potential PET-MAD, which also gave the vibrations, and relaxed with its cell in r²SCAN (our DFT code). The gap with vibrations is from one snapshot, so its difference from the gap at rest is noisy. A gap is at Γ. It passes over one filled level for every 20 anions, and up to as many empty ones that are spread over fewer than ten atoms. Our DFT code is version 0.2.0, and VASP is version 6.6.1, in our patched build r10. PET-MAD gives forces in two ways, as the gradient of its energy and by a quicker direct prediction, which needn't agree with it. This cell was quenched with the gradient, and the glasses in the method's own check against measurements with the direct forces. The optical permittivity is from r²SCAN in VASP.", "check_against_measurements": {"summary": "Barriers for holes were compared with 18 photoemission values from three groups, mostly of simple oxides on GaN. A change of insulator within one group's values was 0.63 eV off, against 1.03 eV for predicting no change, but among the metal oxides alone it was hardly better than predicting no change. Barriers for electrons failed the same check (1.6 eV off, no better than no change), and oxynitrides, the interface's own dipole and the other properties are unchecked.", "properties": {"barrier for holes": {"bar": "missed, with an error in a change of 0.63 eV, where 0.5 was allowed and predicting no change gives 1.03", "least_change_taken_as_resolved": "0.65 eV"}}, "failed": {"barrier for electrons": "an error in a change of 1.63 eV, against a bar of 0.50 and 1.60 for predicting no change"}}, "known_limit": "Against 12 measured cases on GaN and SiC, ten of this method's conduction edges were within about 0.8 eV, as often high as low. MgO's was about 3 eV too low, and that of an oxide of Al and Ti 1.5 eV too high. So a change in the barrier for electrons between insulators was no better than predicting none.", "caveats": ["By our own rule, a cell is partly crystallised if its cations' strongest Bragg peak is over half a perfect crystal's. Glassy ones have 0.15 to 0.4 of it, and some lie between.", "The hybrid's gaps of these glasses can miss those of real films by about 2 eV either way. Silica's is 9.9 eV against a measured 8.9 (Afanas'ev and Stesmans, 2000), and MgO's barriers on GaN are 2.3 eV for holes and 0.1 for electrons, against a measured 1.2 and 2.8 (Supardan and colleagues, 2019)."], "quench_ps": 13.8, "partly_crystallised": false, "density_g_cm3": 3.589, "optical_permittivity_zz": 4.401, "gap_ev": {"r2scan": 3.659, "hse06": 4.685, "dielectric_dependent_pbe0": 5.238, "dielectric_dependent_pbe0_with_vibrations": 5.015}, "cations": {"Sc": {"anions_around": 5.591, "median_bond_angstrom": 2.101}}, "largest_force_left_ev_angstrom": 0.028, "structure_from_learned_potential": {"lattice_angstrom": [[11.149, 0.0, 0.0], [0.0, 11.149, 0.0], [0.0, 0.0, 11.149]], "sites_fractional": [["O", 0.0657, 0.7799, 0.6786], ["Sc", 0.1457, 0.3676, 0.5546], ["O", 0.1965, 0.2894, 0.9755], ["O", 0.8254, 0.7543, 0.2071], ["N", 0.6466, 0.7137, 0.489], ["O", 0.1508, 0.7741, 0.4134], ["Sc", 0.0028, 0.4535, 0.2921], ["Sc", 0.6258, 0.0439, 0.7064], ["Sc", 0.027, 0.2634, 0.0419], ["Sc", 0.8842, 0.9311, 0.2595], ["Sc", 0.7981, 0.1472, 0.9734], ["Sc", 0.4619, 0.1911, 0.2285], ["Sc", 0.9718, 0.1578, 0.4993], ["N", 0.9511, 0.3296, 0.5835], ["O", 0.4802, 0.3604, 0.1396], ["O", 0.7665, 0.9664, 0.3912], ["Sc", 0.0084, 0.9841, 0.0182], ["O", 0.4217, 0.0855, 0.073], ["O", 0.3323, 0.6212, 0.2824], ["Sc", 0.4691, 0.4634, 0.9858], ["O", 0.6444, 0.2333, 0.2555], ["O", 0.535, 0.5, 0.7532], ["Sc", 0.2519, 0.1158, 0.0026], ["Sc", 0.8191, 0.4614, 0.9735], ["O", 0.9988, 0.4193, 0.9215], ["O", 0.3323, 0.1387, 0.8291], ["O", 0.5094, 0.749, 0.1666], ["Sc", 0.5087, 0.7962, 0.8779], ["N", 0.5676, 0.9734, 0.5478], ["Sc", 0.7512, 0.8687, 0.5424], ["Sc", 0.6439, 0.0998, 0.4126], ["Sc", 0.7912, 0.6703, 0.3678], ["O", 0.4755, 0.315, 0.8803], ["Sc", 0.6216, 0.3369, 0.7589], ["O", 0.4441, 0.6464, 0.9543], ["O", 0.9992, 0.0338, 0.6228], ["O", 0.0297, 0.8599, 0.157], ["O", 0.1482, 0.6737, 0.9831], ["Sc", 0.1625, 0.4914, 0.9726], ["O", 0.83, 0.3002, 0.062], ["Sc", 0.3928, 0.0231, 0.456], ["N", 0.9608, 0.1554, 0.8906], ["Sc", 0.2991, 0.3159, 0.787], ["Sc", 0.3303, 0.433, 0.252], ["O", 0.1328, 0.2714, 0.7268], ["O", 0.5334, 0.0293, 0.2903], ["Sc", 0.1575, 0.1608, 0.2911], ["O", 0.9079, 0.7871, 0.4872], ["Sc", 0.8083, 0.7825, 0.8408], ["O", 0.2821, 0.8459, 0.1376], ["O", 0.1269, 0.5518, 0.5857], ["Sc", 0.3326, 0.6808, 0.1006], ["O", 0.4239, 0.8313, 0.3881], ["O", 0.0355, 0.0014, 0.3643], ["Sc", 0.4866, 0.3419, 0.5188], ["N", 0.8586, 0.0565, 0.1234], ["O", 0.8132, 0.4034, 0.291], ["O", 0.4971, 0.9751, 0.8221], ["O", 0.8191, 0.6538, 0.7055], ["O", 0.8337, 0.6403, 0.9836], ["O", 0.3856, 0.6396, 0.5528], ["Sc", 0.8275, 0.2253, 0.2363], ["O", 0.2717, 0.971, 0.5875], ["O", 0.6578, 0.5969, 0.2664], ["O", 0.1361, 0.2133, 0.4591], ["O", 0.3203, 0.7857, 0.792], ["O", 0.014, 0.2786, 0.2329], ["Sc", 0.5028, 0.655, 0.3424], ["Sc", 0.4345, 0.9063, 0.2182], ["Sc", 0.3212, 0.9663, 0.7587], ["Sc", 0.3849, 0.6045, 0.7363], ["O", 0.1741, 0.4575, 0.3712], ["O", 0.2917, 0.2586, 0.2363], ["Sc", 0.9522, 0.326, 0.7684], ["Sc", 0.6807, 0.6847, 0.0976], ["O", 0.4605, 0.193, 0.4251], ["Sc", 0.2343, 0.6201, 0.4512], ["O", 0.9045, 0.5489, 0.4407], ["Sc", 0.6301, 0.4185, 0.2255], ["O", 0.8099, 0.2001, 0.4245], ["O", 0.6606, 0.4302, 0.5665], ["O", 0.7586, 0.9193, 0.7201], ["Sc", 0.4916, 0.8003, 0.5557], ["Sc", 0.1355, 0.7946, 0.8452], ["O", 0.6477, 0.5005, 0.0477], ["Sc", 0.8112, 0.3826, 0.4802], ["O", 0.0222, 0.5364, 0.1418], ["N", 0.1672, 0.9764, 0.8807], ["Sc", 0.6566, 0.597, 0.6455], ["O", 0.6601, 0.1578, 0.8588], ["O", 0.5852, 0.2154, 0.6347], ["O", 0.3341, 0.3608, 0.6115], ["O", 0.9613, 0.8305, 0.9234], ["Sc", 0.4933, 0.1384, 0.9183], ["O", 0.2805, 0.4903, 0.835], ["O", 0.6674, 0.8043, 0.9541], ["O", 0.4869, 0.4502, 0.3625], ["Sc", 0.1663, 0.8846, 0.2726], ["Sc", 0.9781, 0.7019, 0.0758], ["Sc", 0.0824, 0.0979, 0.7671], ["O", 0.2851, 0.0201, 0.3081], ["O", 0.7841, 0.3862, 0.8154], ["O", 0.3047, 0.4991, 0.0831], ["Sc", 0.9708, 0.6447, 0.5941], ["O", 0.5453, 0.7285, 0.7207], ["O", 0.1162, 0.0994, 0.1115], ["Sc", 0.0757, 0.8916, 0.5352]]}, "structure_after_r2scan": {"lattice_angstrom": [[11.18, 0.108, 0.133], [0.108, 11.302, 0.237], [0.133, 0.237, 10.897]], "sites_fractional": [["O", 0.0557, 0.7829, 0.6787], ["Sc", 0.147, 0.3629, 0.5514], ["O", 0.1989, 0.2847, 0.9763], ["O", 0.8208, 0.7539, 0.2001], ["N", 0.6387, 0.7083, 0.484], ["O", 0.1471, 0.7721, 0.4246], ["Sc", 0.0018, 0.448, 0.2964], ["Sc", 0.6301, 0.0385, 0.7062], ["Sc", 0.0286, 0.2612, 0.043], ["Sc", 0.884, 0.9221, 0.275], ["Sc", 0.7983, 0.1553, 0.9754], ["Sc", 0.4625, 0.1933, 0.2265], ["Sc", 0.9712, 0.1544, 0.5002], ["N", 0.9526, 0.3225, 0.5804], ["O", 0.4838, 0.3609, 0.1356], ["O", 0.7615, 0.9777, 0.3967], ["Sc", 0.006, 0.9857, 0.0225], ["O", 0.4228, 0.0836, 0.0761], ["O", 0.3311, 0.6214, 0.2824], ["Sc", 0.4736, 0.4647, 0.9761], ["O", 0.6426, 0.234, 0.2629], ["O", 0.5399, 0.5013, 0.7721], ["Sc", 0.2524, 0.1091, 0.0046], ["Sc", 0.8196, 0.4629, 0.9698], ["O", 0.0006, 0.4202, 0.9235], ["O", 0.3325, 0.1393, 0.8249], ["O", 0.51, 0.7542, 0.1559], ["Sc", 0.514, 0.7968, 0.8793], ["N", 0.5539, 0.9687, 0.5548], ["Sc", 0.7431, 0.8596, 0.5358], ["Sc", 0.6379, 0.1078, 0.421], ["Sc", 0.7862, 0.66, 0.3631], ["O", 0.4752, 0.3106, 0.8767], ["Sc", 0.6254, 0.3336, 0.7532], ["O", 0.4403, 0.6473, 0.9485], ["O", 0.0072, 0.0362, 0.6323], ["O", 0.0288, 0.8573, 0.1648], ["O", 0.151, 0.6776, 0.9841], ["Sc", 0.1598, 0.4965, 0.9784], ["O", 0.8283, 0.3024, 0.0649], ["Sc", 0.394, 0.0229, 0.4516], ["N", 0.9634, 0.1607, 0.8917], ["Sc", 0.2986, 0.3197, 0.7923], ["Sc", 0.3297, 0.4323, 0.2533], ["O", 0.1352, 0.2808, 0.7293], ["O", 0.5282, 0.031, 0.296], ["Sc", 0.1598, 0.1597, 0.2925], ["O", 0.8893, 0.7814, 0.4553], ["Sc", 0.8208, 0.7815, 0.8323], ["O", 0.2835, 0.8498, 0.1347], ["O", 0.1179, 0.5477, 0.5846], ["Sc", 0.3284, 0.6834, 0.098], ["O", 0.4215, 0.8299, 0.3829], ["O", 0.0365, 0.0001, 0.3728], ["Sc", 0.4859, 0.3384, 0.5156], ["N", 0.8577, 0.0581, 0.1286], ["O", 0.8107, 0.4022, 0.292], ["O", 0.4987, 0.9744, 0.8291], ["O", 0.8204, 0.658, 0.6947], ["O", 0.8419, 0.639, 0.9794], ["O", 0.3807, 0.6395, 0.5586], ["Sc", 0.8269, 0.2223, 0.2414], ["O", 0.2655, 0.971, 0.5879], ["O", 0.6536, 0.5939, 0.2621], ["O", 0.1391, 0.2075, 0.464], ["O", 0.3214, 0.7913, 0.7868], ["O", 0.0126, 0.2755, 0.2374], ["Sc", 0.5006, 0.6569, 0.3392], ["Sc", 0.4359, 0.9122, 0.2107], ["Sc", 0.3272, 0.9694, 0.7593], ["Sc", 0.3873, 0.6116, 0.748], ["O", 0.1745, 0.4547, 0.3714], ["O", 0.2921, 0.2601, 0.2362], ["Sc", 0.956, 0.3296, 0.7687], ["Sc", 0.6839, 0.6842, 0.0927], ["O", 0.4523, 0.1927, 0.4264], ["Sc", 0.2339, 0.617, 0.4547], ["O", 0.9026, 0.5422, 0.4409], ["Sc", 0.6298, 0.4186, 0.2232], ["O", 0.8072, 0.2005, 0.4323], ["O", 0.6552, 0.4302, 0.5743], ["O", 0.7625, 0.916, 0.7088], ["Sc", 0.4849, 0.7959, 0.5542], ["Sc", 0.1347, 0.8012, 0.8438], ["O", 0.649, 0.5047, 0.0426], ["Sc", 0.8071, 0.3773, 0.4846], ["O", 0.0257, 0.5388, 0.145], ["N", 0.1703, 0.9785, 0.8824], ["Sc", 0.6575, 0.5958, 0.65], ["O", 0.6622, 0.1533, 0.8565], ["O", 0.5994, 0.2094, 0.6215], ["O", 0.3355, 0.3608, 0.6098], ["O", 0.9631, 0.8358, 0.927], ["Sc", 0.4931, 0.1367, 0.9148], ["O", 0.2829, 0.4921, 0.8381], ["O", 0.6747, 0.8006, 0.9428], ["O", 0.4862, 0.4485, 0.3603], ["Sc", 0.1668, 0.8841, 0.2743], ["Sc", 0.9758, 0.7055, 0.0795], ["Sc", 0.0911, 0.1073, 0.7668], ["O", 0.2826, 0.0172, 0.3052], ["O", 0.7835, 0.3833, 0.8147], ["O", 0.3041, 0.5014, 0.0834], ["Sc", 0.9725, 0.6555, 0.5771], ["O", 0.5474, 0.7267, 0.721], ["O", 0.1141, 0.0961, 0.1155], ["Sc", 0.0993, 0.906, 0.5451]]}, "run_times": ["r²SCAN and HSE06 on the channel's crystal in our DFT code (4 atoms): 11 s on 16 vCPUs (Intel Xeon).", "melt and quench of the insulator on the channel with PET-MAD, 10 runs (291 atoms): 1,000 to 2,315 s each on 16 vCPUs (AMD EPYC, Intel Xeon).", "r²SCAN relaxation of the stack in our DFT code, 10 runs (381 atoms): 334 to 837 s each on 16 vCPUs (AMD EPYC, Intel Xeon).", "melt, quench and vibrations of the glass with PET-MAD, on its energy's gradient, 6 runs (107 atoms): 2,991 to 4,789 s each on 4 vCPUs (AMD EPYC).", "r²SCAN relaxation of the glass in our DFT code, 6 runs (107 atoms): 149 to 299 s each on 16 vCPUs (AMD EPYC, Intel Xeon).", "levels of the glass in our DFT code, once with HSE06 and twice with dielectric-dependent PBE0, 6 runs (107 atoms): 268 to 497 s each on 16 vCPUs (AMD EPYC, Intel Xeon)."]}